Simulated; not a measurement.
{"formula": "La4Ir", "space_group": "I4_1/amd", "property": "electric field gradients and quadrupole couplings", "method": {"name": "r²SCAN", "program": "dft", "known_error": "These runs use the DFT code's usual PAW data, as the ground state did."}, "notes": ["The gradients are for atoms at rest. Vzz is the tensor's principal value of largest size. A coupling is the size of eQVzz/h, for the isotope's tabulated quadrupole moment Q (Stone, IAEA, INDC(NDS)-0833, 2021).", "Spin–orbit coupling is left out, which can move the gradients at and beside Ir. In our tests it moved some heavy elements' by next to nothing, and Bi's in Bi₂Se₃ by over half.", "The gradients are those of the magnetic state, whose order, uneven filling of the orbitals or slight distortion can give a site a gradient or an asymmetry that the structure's symmetry forbids. Where it makes a site's atoms differ, the largest is given. An NQR line leaves out the hyperfine field of that order, which would split it."], "caution": "Some of these results are doubtful; see the notes after them.", "structure": {"origin_choice": 2, "cell": {"a": 8.964, "c": 8.776}, "sites": [["La", "16h", 0, 0.0476, 0.2079], ["Ir", "4a", 0, 0.75, 0.125]], "relaxed_in": "r²SCAN", "starting_structure": "a calculated one, made by putting other elements into a structure from the Materials Project or the Crystallography Open Database and relaxing it with the learned potential PET-OMat"}, "values": {"sites": {"La": {"Vzz_1e21_V_per_m2": 6.7, "asymmetry": 0.79, "isotope": "139La", "quadrupole_coupling_size_MHz": 33.4, "highest_NQR_line_MHz": 6.68}, "Ir": {"Vzz_1e21_V_per_m2": -54.5, "asymmetry": 0.0, "Vzz_axis": "along c", "isotope": "191Ir", "quadrupole_coupling_size_MHz": 1076, "highest_NQR_line_MHz": 538}}}, "ground_state": {"method": "r²SCAN", "program": "dft", "energy_above_hull_meV_per_atom": 0, "magnetic_order": "ferromagnetic", "kind_of_order_is_decided_in_this_method": false}, "notes_on_the_results": {"notes": ["By Löwdin's projections in the DFT code, Ir's d orbitals hold 8.00 electrons, and dxy + dx²−y² − (dxz + dyz)/2 − dz² is −0.07, with z along the axis of Vzz. These counts move charge from anions to cations, so they compare only between sites with like neighbours, and to about 0.03 electron. A positive imbalance makes Vzz more positive, but uneven p orbitals, which aren't counted, often outweigh it.", "The gradient at Ir is less sure than the known error says.", "At La, a coarser mesh of k-points may change the gradient by up to a quarter, or by 0.04 × 10²¹ V/m² where it is small.", "The remaining notes are on the crystal's structure and ground state.", "The magnetic order is undecided, since a rougher run with opposed spins, which are slight within the atomic spheres, ended near or below parallel spins and wasn't followed up. DFT often gives a metal weak moments that the real one lacks, so this one's may not be real."]}, "run_times": {"this_property": ["r²SCAN single point with electric field gradients (10 atoms, 1,215 k-points, spin-polarised): 1.7 min on 16 vCPUs (Intel Xeon).", "r²SCAN single point with electric field gradients on a coarser k-mesh as a check (10 atoms, 500 k-points, spin-polarised): 3.6 min on 4 vCPUs (Intel Xeon).", "r²SCAN single point (10 atoms, 256 k-points, spin-polarised): 31 s on 16 vCPUs (AMD EPYC).", "Together these used 50 vCPU-minutes."]}}